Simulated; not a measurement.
{"series": "C in place of Al at the dislocations of AlN", "what_changes": "the dislocation", "about": "These values are gathered from the members' own records, and the series may have further members that aren't given here. A pair of members is compared in the methods that have both. The methods disagree on it if two put it in opposite orders, each by more than any stated margin, and it's otherwise too close to tell if one is within that margin. Signs are counted likewise. A percentage is null where the mean size is within the margin. Agreement between methods doesn't show that they're right.", "quantities": [{"quantity": "the binding energy at the best place found, with the Fermi level at mid-gap unless a note says otherwise, in eV (positive for attraction)", "methods_and_checks": ["Plane-wave PAW DFT, on periodic arrays of dislocations 1 to 4 nm apart. r²SCAN relaxed the structures, and the other methods are single points. This kind of calculation missed its small check against measurements. In Si, r²SCAN binds neutral O 44% and neutral B 90% more strongly than measured, and neutral Au 53% more weakly, though measurements average over sites. A weaker check of sites, mostly against images of nitride alloys, passed with 9 of 10: in eight cases in GaN, AlN and diamond (four from one experiment) r²SCAN puts the solute on the observed side of the core, as its size alone would, and in GaN it picks the dislocation that gathers more Al, but not the one that gathers more Mg. Binding energies in other hosts, and the charge levels, are unchecked."], "members": [{"member": "perfect basal screw dislocation (shuffle set)", "note": "Its charge is +1 at the core and +1 in the perfect crystal.", "r²SCAN": 2.38, "HSE06": 2.3, "dielectric-dependent r²SCAN hybrid": 2.61}, {"member": "threading edge (a-type) dislocation (4 ring)", "note": "Its charge is +1 at the core and +1 in the perfect crystal. Its record lists doubts.", "r²SCAN": 5.33, "HSE06": 5.22, "dielectric-dependent r²SCAN hybrid": 5.27}, {"member": "threading screw (c-type) dislocation", "note": "Its charge is +1 at the core and +1 in the perfect crystal.", "r²SCAN": 5.72, "HSE06": 5.7, "dielectric-dependent r²SCAN hybrid": 6.0}, {"member": "threading mixed (a+c) dislocation", "note": "Its charge is +1 at the core and +1 in the perfect crystal. Its record lists doubts.", "r²SCAN": 4.46, "HSE06": 4.4, "dielectric-dependent r²SCAN hybrid": 4.69}], "agreement": {"margin": 0.03, "all methods": {"on_each_member's_sign": {"agree": 4, "disagree": 0}, "on_each_pair's_order": {"agree": 6, "disagree": 0}}, "HSE06 against r²SCAN": {"on_each_member's_sign": {"agree": 4, "disagree": 0}, "on_each_pair's_order": {"agree": 6, "disagree": 0}, "mean_difference": -0.0675, "mean_absolute_difference_as_percent_of_the_mean_size": 1.5, "mean_absolute_difference_in_changes_between_members_as_percent_of_their_mean_size": 2.7}, "dielectric-dependent r²SCAN hybrid against r²SCAN": {"on_each_member's_sign": {"agree": 4, "disagree": 0}, "on_each_pair's_order": {"agree": 6, "disagree": 0}, "mean_difference": 0.17, "mean_absolute_difference_as_percent_of_the_mean_size": 4.5, "mean_absolute_difference_in_changes_between_members_as_percent_of_their_mean_size": 9.4}}}]}